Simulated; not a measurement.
{"formula": "CrPd5As", "space_group": "P4/mmm", "property": "magnetic moments under pressure", "method": {"name": "r²SCAN, from cells of slightly less and more volume with the shape and atoms relaxed, at 0 K", "program": "dft", "known_error": "In our tests of r²SCAN on three strongly magnetic metals, the net moment's fall with pressure was within 12% of the measured one in two of them, but three times too small in YFe₂, and in 29 crystals whose d ln m/d ln V was 1 or more, another meta-GGA found no magnetic order in half, and typically differed by a factor of two in the rest."}, "notes": ["The remaining notes are on the crystal's structure and ground state.", "r²SCAN can give a metal moments that are too large, or that the real one lacks, and can choose the wrong order."], "structure": {"cell": {"a": 3.954, "c": 6.969}, "sites": [["Cr", "1a", 0, 0, 0], ["Pd", "1c", 0.5, 0.5, 0], ["Pd", "4i", 0, 0.5, 0.282], ["As", "1d", 0.5, 0.5, 0.5]], "relaxed_in": "r²SCAN", "starting_structure": "a calculated one from the Open Quantum Materials Database"}, "values": {"log_moment_slope_with_log_volume": 0.44, "hydrostatic_bulk_modulus_GPa": 160}, "ground_state": {"method": "r²SCAN", "program": "dft", "energy_above_hull_meV_per_atom": 0, "magnetic_order": "antiferromagnetic"}, "notes_on_the_results": {"notes": ["With 2% less and more volume (steps of 0.02 in ln V), and the shape and atoms relaxed, in the same magnetic order, the pressure changes by +3.37 and −3.03 GPa, which is a bulk modulus of 160 GPa. Each 1% of volume changes a by 0.33% and c by 0.34%.", "The integral of the spin density's size, which is 0.59 μB per atom, changes by −0.89% when squeezed and by +0.88% when stretched, so d ln m/d ln V is 0.44."]}, "run_times": {"this_property": ["r²SCAN relaxation in a fixed cell, 5 runs (14 atoms, 392 k-points, spin-polarised): from 18 s (2 steps) to 35 s (3 steps) on 16 vCPUs (AMD EPYC), summing to 2.3 min."]}}